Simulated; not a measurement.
{"formula": "W2Ir9Pt", "space_group": "P4/mmm", "property": "plasma frequency and Fermi velocity", "method": {"name": "r²SCAN", "program": "The DFT code and BoltzTraP2 26.3.1", "known_error": "In our tests on 28 metals, its plasma frequencies missed the measured ones by 13% in the median and were mostly too high, most of all in the magnets Fe and FeSn, at 1.7 and 2.6 times the measured."}, "notes": ["BoltzTraP2 interpolated the bands from 767 irreducible k-points. The sums over the Fermi surface are at 300 K, without spin–orbit coupling. The plasma frequency is Drude's, unscreened. All electrons are taken to have one mean free path λ, which isn't calculated. Correlations that make electrons heavier are left out."], "values": {"plasma_frequency_eV": 5.28, "rms_fermi_velocity_1e5_m_per_s": 5.31, "resistivity_times_mean_free_path_1e-16_ohm_m2": 9.96, "lowest_plasma_frequency_eV": 3.63, "highest_plasma_frequency_eV": 5.93, "resistivity_times_mean_free_path_along_best_axis_1e-16_ohm_m2": 8.0, "resistivity_times_mean_free_path_along_worst_axis_1e-16_ohm_m2": 19.6}, "structure": {"cell": {"a": 3.874, "c": 11.596}, "sites": [["W", "2g", 0, 0, 0.3279], ["Ir", "1c", 0.5, 0.5, 0], ["Ir", "2e", 0, 0.5, 0.5], ["Ir", "2h", 0.5, 0.5, 0.3352], ["Ir", "4i", 0, 0.5, 0.1731], ["Pt", "1a", 0, 0, 0]], "relaxed_in": "r²SCAN", "starting_structure": "a calculated one from the Alexandria database"}, "ground_state": {"method": "r²SCAN", "program": "dft", "energy_above_hull_meV_per_atom": 20, "magnetic_order": "none"}, "notes_on_the_results": {"notes": ["The plasma frequency is 5.93 eV in the ab plane and 3.63 along c, with a root mean square of 5.28. On their own k-mesh, these sums have 0.55 states per eV and atom at the Fermi level.", "The resistivity times λ is 8.00 × 10⁻¹⁶ Ω m² in the ab plane and 19.6 along c, with a harmonic mean of 9.96."]}, "run_times": {"this_property": ["r²SCAN single point with band energies (12 atoms, 256 k-points, bands at 56 k-points): 36 s on 4 vCPUs (Intel Xeon).", "r²SCAN single point with band energies, 6 runs (12 atoms, 256 k-points): from 6 s (bands at 126 k-points) to 41 s (bands at 320 k-points) on 16 vCPUs, summing to 2.4 min.", "BoltzTraP2, band interpolation and Boltzmann transport, 4 runs (12 atoms): from 3 s (12 bands, 56 irreducible k-points) to 8 s (14 bands, 767 irreducible k-points) on 4 vCPUs (AMD EPYC), summing to 20 s.", "Together these used 42 vCPU-minutes."]}}